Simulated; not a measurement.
{"material": "amorphous Zn₆₆Al₃₄ oxide", "nominal_atomic_percent": {"Al": 15.67, "O": 53.92, "Zn": 30.41}, "how_its_cells_were_made": "The learned potential PET-MAD-S 1.6 cooled 6 melts of about 102 atoms (starting temperature 3100 to 3600 K) at 68 to 78 K/ps, with its pressure corrected to DFT's, to 45% of their starting temperature, and then to 300 K in a few ps. VASP, in r²SCAN+rVV10 without spin, then relaxed each glass's atoms and volume at 0 K. Springs kept the hot anions from pairing. So fast a quench leaves more disorder than a real glass has, and the composition may really crystallise or unmix.", "cell": "Number 4 of 6. One cell's values scatter about the glass's.", "atoms_in_the_cell": {"Al": 16, "O": 55, "Zn": 31}, "structure": {"method": "A learned potential's quench, last relaxed in r²SCAN+rVV10 by our DFT code.", "cubic_cell_side_angstrom": 10.69, "positions_angstrom": {"Al": [[4.14, 3.6, 8.22], [6.98, 3.66, 8.04], [4.97, 6.57, 7.29], [0.63, 4.21, 4.43], [3.97, 0.73, 9.25], [2.91, 2.16, 6.17], [7.83, 10.63, 0.94], [3.24, 0.38, 1.36], [0.83, 4.12, 1.4], [1.32, 9.87, 10.2], [8.04, 6.57, 7.11], [4.7, 0.46, 4.05], [1.35, 4.74, 9.27], [3.2, 8.7, 8.25], [1.01, 9.85, 6.39], [6.73, 1.36, 9.62]], "O": [[8.28, 4.11, 0.22], [5.66, 2.7, 8.91], [0.27, 0.47, 9.54], [8.12, 10.35, 9.9], [2.51, 3.95, 1.85], [4.16, 9.63, 1.15], [1.85, 2.87, 4.65], [10.31, 7.7, 2.88], [4.62, 9.41, 4.08], [10.07, 10.1, 6.99], [5.43, 4.99, 8.06], [8.23, 5.03, 8.13], [5.47, 7.23, 2.62], [4.0, 7.21, 8.68], [3.27, 3.84, 6.68], [6.45, 7.57, 10.16], [9.8, 0.35, 4.48], [6.43, 0.85, 3.83], [10.61, 4.44, 2.84], [0.3, 3.38, 8.64], [3.68, 1.56, 0.11], [10.12, 3.49, 5.56], [8.14, 8.72, 4.33], [5.58, 0.01, 9.27], [4.35, 1.4, 5.49], [0.77, 5.36, 0.14], [9.23, 0.22, 1.92], [1.62, 8.65, 7.52], [6.49, 7.42, 7.07], [4.2, 9.44, 7.04], [8.63, 5.86, 5.61], [4.8, 5.11, 0.76], [3.01, 4.23, 9.44], [1.62, 9.1, 4.9], [1.58, 10.51, 1.15], [0.12, 2.73, 0.67], [3.62, 1.14, 2.87], [2.3, 7.22, 2.29], [6.98, 3.23, 6.34], [8.02, 3.06, 3.34], [6.86, 1.42, 0.74], [1.18, 5.76, 4.94], [8.13, 2.16, 8.77], [0.93, 5.78, 7.89], [5.14, 3.66, 3.14], [7.0, 9.28, 1.59], [0.78, 8.25, 10.17], [1.53, 0.94, 6.49], [9.0, 7.23, 0.29], [2.9, 10.02, 9.4], [3.28, 1.85, 8.09], [7.73, 5.86, 2.68], [3.88, 6.72, 5.94], [7.26, 0.07, 6.81], [9.06, 7.63, 8.03]], "Zn": [[8.74, 4.32, 2.05], [6.34, 1.52, 5.88], [7.28, 7.28, 1.36], [6.33, 2.4, 2.37], [1.28, 1.7, 8.44], [2.39, 5.58, 6.4], [5.11, 6.18, 9.94], [3.86, 8.32, 2.49], [8.4, 1.23, 3.56], [8.82, 6.87, 3.95], [9.21, 0.36, 8.4], [10.14, 4.57, 7.19], [0.21, 7.25, 1.02], [8.23, 8.41, 9.6], [8.13, 4.02, 5.03], [0.26, 7.59, 8.4], [6.05, 9.43, 7.32], [5.8, 5.37, 2.76], [8.62, 9.86, 5.78], [6.41, 8.8, 3.49], [3.26, 5.8, 1.66], [3.36, 3.04, 3.39], [0.16, 1.68, 5.29], [3.48, 8.56, 5.42], [0.07, 0.96, 1.07], [1.24, 7.41, 3.96], [9.49, 2.97, 9.95], [3.84, 3.44, 0.41], [8.6, 5.69, 10.0], [5.58, 9.19, 0.04], [9.78, 9.49, 3.23]]}}, "density": {"method": "The volume that VASP's r²SCAN+rVV10 gave after the learned potential's quench.", "known_error": "It was 4% from the measured density (root mean square) in 45 oxide glasses and dense films.", "g_per_cm3": 4.54}, "thermal_conductivity": {"method": "Calculated by the harmonic theory of Allen and Feldman, in r²SCAN+rVV10 without spin, by our plane-wave PAW DFT code. That relaxed the cell's atoms again at its volume, to 0.003 eV/Å, and found its force constants by perturbation theory, at 500 eV and Γ. They were interpolated to 4×4×4 wavevectors, with the long-ranged forces of the Born charges. A mode's diffusivity sums its couplings to the others by the heat flux, and we gave that sum's delta function a Gaussian's standard deviation of 1.1 meV, which is four spacings of the lower half of the modes. The modes have Bose–Einstein statistics, and the structure is frozen at every temperature. Anharmonicity, the long free paths of sound waves, any electrons' heat and a film's interfaces are left out.", "known_error": "It usually reads low, and it failed its check on films. For about 55 bulk oxide glasses at room temperature, it gave a median 0.8 of the measured value, and 0.65 to 1.1 for eight in ten. About a quarter of those were measured as diffusivities, which we multiplied by our own heat capacities. For 19 oxide and nitride films the median was 0.8 too, but that range was 0.5 to 1.6, and it predicted the changes between one laboratory's films no better than assuming none. In–Zn and In–Ga–Zn oxides read 0.45 to 0.75, and no oxide of Hf or Zr could be checked. Other temperatures are nearly unchecked, and the cold values can be much lower still, as Si₃N₄'s was at 100 K.", "at_300_k_w_per_m_k": 0.771, "along_x_y_and_z_at_300_k_w_per_m_k": [0.758, 0.806, 0.749], "by_temperature_w_per_m_k": {"100 K": 0.433, "150 K": 0.567, "200 K": 0.66, "250 K": 0.725, "300 K": 0.771, "400 K": 0.83, "500 K": 0.862, "600 K": 0.882}}, "dielectric_response": {"method": "Perturbation theory in r²SCAN+rVV10 by our DFT code, on a shifted 2×2×2 mesh, with the ions' part from the harmonic modes at Γ. One soft mode can dominate that part in a cell.", "known_error": "These weren't themselves checked against measurements. In 356 oxide cells both constants were a median 2% above those of a method in VASP, whose static constant erred by about 25% against measured oxides. That one was 1.6 to 1.8 times too high for five of nine films with much La or Zr, and only 0.4 to 0.6 of the four highest measured constants, those of Nb₂O₅, SrTa₂O₆, LaLuO₃ and a bismuth borate.", "electronic_dielectric_constant": 3.47, "static_dielectric_constant": 10.8, "mean_born_charges_e": {"Al": 2.69, "O": -1.93, "Zn": 2.03}}, "run_times": ["r²SCAN+rVV10 relaxation, perturbation theory with a field and Allen–Feldman sums in our DFT code (102 atoms): 499 s on 16 vCPUs (AMD EPYC)."]}